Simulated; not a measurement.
{"material": "amorphous SiO₂/largely crystalline HfO₂ with an oxide layer of 50% Ta and 50% Y, at 3.6×10¹⁴ cations/cm²", "family": "thinner and thicker dipole layers between amorphous silica and largely crystalline hafnia", "design": {"dopant": "Y", "codopant": "Ta", "share": 50, "cations": 4}, "added_cations_1e14_per_cm2": {"Ta": 1.81, "Y": 1.81}, "method": "Learned potentials made this structure. NEP89 quenched the two films, and PET-MAD relaxed them, and then, with every mass set to 25 u, melted the middle of the stack at 5000 K, held it at 3200 K for 4.5 ps, cooled it to 1400 K in 9 ps and then to 100 K, and relaxed it. r²SCAN at 500 eV (PAW, Γ point, dipole correction) then relaxed it for up to 12 steps, towards 0.12 eV/Å. Atoms tagged 0 stayed where the potentials put them, and those tagged 2 moved as one body. The undoped stacks' and crystalline oxides' values were calculated beforehand in the DFT code, with the same PAW files. A threshold shift is the vacuum step of a blank, which is the same stack with a layer of HfO₂, less this stack's. The blank's layer has as many cations as this one. What HSE06 adds to the blank is taken from a blank with eight. No cell was tested for whether bonds still join the silica to the hafnia.", "check_against_measurements": "At this dose the method failed its check. With La, Al and Y, mean shifts from the blank were 0.165 V off, where predicting no shift gives 0.166, though the three came out in the measured order. From the stack with no layer, which wasn't the check's zero, they were 0.05 V off. The measured values were interpolated or scaled from other doses, and the other elements and quantities are unchecked at this one. Measured with Ta alone, in other stacks: about +0.1 V from a cap of unknown dose (Sato et al., VLSI Symposium 2008). Measured with Y alone, in other stacks: −0.14 V for 0.1 nm of its oxide, and −0.22 V for 0.7 nm (Zheng et al., IEEE Transactions on Electron Devices, 2022).", "limits": "There is no silicon channel, gate metal or fixed charge, and the layer was put at the interface by hand. The potentials have no explicit long-range electrostatics. PET-MAD's energies favour large dipoles more than r²SCAN's do, so it probably exaggerates differences between layers. The slab's free faces can set its gap. The melt's height is fixed by an assumed volume for each oxide, which the added thickness mostly repeats.", "note": "This is one small glass. Its step scatters from glass to glass by 0.6 to 1.2 V, depending on the layer, so only the mean of many is a prediction. A state's shares are as the DFT code divides it among the atoms, and another division would give other shares.", "zero_of_the_shifts": "The blank only adds HfO₂ to HfO₂, which should shift nothing, yet its vacuum step lies 0.21 ± 0.05 V from that of the stack with no layer, for an unknown cause. So the zero of these shifts is unsure by about that much, and those from the blank were mostly more negative than the measured ones. This layer's mean shift is negative from the blank and positive from the stack with no layer, so the calculation doesn't show which way it moves a threshold.", "threshold_shift_of_all_cells_V": {"mean": -0.13, "standard_error": 0.082, "cells": 127, "mean_from_the_stack_with_no_layer": 0.084}, "r2SCAN": {"vacuum_step_hafnia_less_silica_eV": -0.842, "slab_gap_eV": 4.005, "highest_filled_state_shares": {"Si": 0.0, "O": 0.95, "Hf": 0.05, "Ta": 0.0, "Y": 0.0}, "lowest_empty_state_shares": {"Si": 0.0, "O": 0.38, "Hf": 0.28, "Ta": 0.34, "Y": 0.0}, "threshold_shift_V": -1.13, "largest_force_left_eV_per_angstrom": 0.06, "dopants": {"Ta": {"effective_coordination_number": 4.82, "oxygen_bond_angstrom": 1.913, "share_of_its_oxygens_on_Si": 0.2, "share_of_its_oxygens_on_Hf": 0.7}, "Y": {"effective_coordination_number": 5.18, "oxygen_bond_angstrom": 2.259, "share_of_its_oxygens_on_Si": 0.22, "share_of_its_oxygens_on_Hf": 0.78}}, "Si_O_Si_bridges": 43, "oxygens_on_one_Si": 10, "O_O_bonds": 0}, "structure_from_the_learned_potentials": {"cell_angstrom": [10.5, 10.5, 28.0], "elements": "Si O O O O O Si Si Si O O Si O O O O Si O Si O O Si Si O O O Si O O Si O O Si Si O Si O Si O O Si Si Si O O O O O Si O O O O O O O O O Si O O O Si O Si O Si O O O Si O Hf Hf Hf O O O O O O O O O O O O Hf Hf Hf O O Hf Hf Hf O Hf Hf O Hf Hf O O O O O Hf O O O Hf Hf O Hf O O O Hf O Hf O O O O O O O O Hf O O O O O O Hf Hf Hf O Hf O O O O O Ta O O Ta O O O O Y Y O", "tags": "111000101110100101011000000101000111100011001001010100101011011010010101222211222112211111121122212121211122111121112212211112222212212122211122111111111111", "positions_angstrom": [[9.235, 5.614, 10.954], [9.131, 4.716, 9.662], [4.662, 9.94, 10.053], [1.648, 9.165, 5.59], [3.771, 7.743, 5.212], [7.476, 1.032, 5.853], [3.34, 2.614, 12.335], [8.667, 5.42, 8.266], [7.526, 6.062, 16.077], [0.85, 10.447, 12.836], [6.547, 3.837, 10.7], [5.131, 8.196, 5.999], [9.5, 2.7, 14.283], [7.151, 5.95, 8.146], [3.136, 3.356, 7.155], [1.157, 7.668, 14.888], [9.757, 3.975, 6.244], [8.261, 5.204, 12.206], [4.71, 3.02, 7.127], [4.304, 2.545, 11.07], [1.769, 4.306, 9.419], [0.182, 9.459, 6.206], [2.316, 7.725, 5.908], [6.136, 0.165, 7.875], [9.752, 8.157, 5.868], [8.655, 4.036, 7.432], [6.038, 0.501, 6.315], [1.925, 9.566, 10.56], [9.465, 2.635, 5.438], [1.676, 4.554, 11.021], [4.958, 1.707, 6.189], [1.26, 6.576, 5.489], [10.224, 6.617, 6.053], [3.452, 9.034, 10.68], [3.542, 1.302, 13.223], [5.647, 2.598, 10.16], [7.391, 8.166, 12.348], [5.891, 5.716, 7.157], [1.317, 1.88, 8.457], [0.708, 3.971, 6.961], [6.162, 10.335, 9.478], [6.74, 4.529, 12.156], [0.189, 0.71, 8.615], [9.818, 6.382, 7.625], [8.721, 7.031, 10.399], [0.458, 9.828, 7.782], [9.933, 0.17, 5.49], [6.495, 1.24, 10.234], [9.016, 1.282, 6.206], [1.875, 3.131, 11.833], [6.062, 6.858, 5.983], [10.476, 0.63, 10.203], [9.345, 1.273, 7.827], [4.539, 5.926, 8.049], [3.576, 7.621, 9.884], [2.402, 7.455, 7.518], [9.758, 9.024, 11.315], [9.585, 5.311, 5.315], [0.517, 10.061, 11.324], [2.922, 5.456, 11.565], [4.741, 8.423, 7.57], [3.675, 8.837, 12.283], [8.246, 8.493, 11.029], [5.104, 2.772, 8.671], [3.958, 5.426, 12.817], [5.697, 9.625, 5.492], [1.774, 3.389, 8.026], [0.288, 5.399, 11.538], [5.662, 4.224, 6.557], [3.907, 3.798, 13.376], [3.788, 7.325, 8.325], [7.334, 9.279, 9.909], [4.413, 4.607, 22.348], [7.913, 9.859, 22.366], [6.163, 1.942, 21.252], [7.913, 0.827, 20.974], [2.598, 7.351, 19.222], [6.659, 3.427, 13.329], [6.164, 8.565, 22.736], [4.414, 3.354, 20.764], [7.917, 8.609, 20.781], [7.29, 9.989, 18.182], [8.374, 0.191, 15.417], [6.161, 5.754, 22.781], [6.16, 0.508, 22.788], [6.101, 2.375, 19.044], [8.415, 2.974, 17.158], [0.867, 8.368, 18.564], [4.363, 6.464, 18.602], [5.264, 3.553, 15.125], [6.096, 7.426, 19.142], [4.413, 0.826, 20.966], [10.08, 3.555, 15.927], [0.975, 5.002, 18.858], [4.412, 9.861, 22.363], [0.912, 0.828, 20.967], [0.913, 4.608, 22.354], [2.242, 6.315, 15.712], [4.415, 8.606, 20.78], [7.47, 9.097, 14.138], [7.911, 4.606, 22.352], [6.296, 5.072, 15.694], [2.663, 0.511, 22.784], [5.515, 5.594, 12.37], [7.796, 6.039, 17.688], [0.968, 3.514, 17.538], [2.664, 7.197, 21.261], [9.659, 3.315, 22.727], [9.769, 1.427, 19.04], [4.158, 3.235, 16.754], [7.773, 1.751, 14.134], [8.679, 0.6, 17.407], [9.666, 8.567, 22.737], [7.893, 8.157, 18.534], [9.669, 7.435, 19.247], [8.877, 5.357, 15.421], [7.914, 6.082, 20.968], [9.662, 1.945, 21.256], [0.137, 1.341, 16.414], [9.664, 7.198, 21.262], [2.665, 5.755, 22.781], [2.876, 2.065, 19.091], [1.671, 10.086, 18.131], [6.225, 1.953, 15.391], [3.098, 4.765, 18.896], [2.664, 3.315, 22.719], [0.908, 3.355, 20.77], [9.664, 0.51, 22.788], [2.663, 1.944, 21.25], [7.912, 3.355, 20.766], [0.941, 4.882, 15.039], [9.663, 5.755, 22.782], [0.914, 6.08, 20.968], [7.579, 0.279, 12.954], [0.913, 8.605, 20.78], [7.732, 4.1, 18.691], [0.913, 9.862, 22.362], [6.164, 7.197, 21.26], [6.162, 3.313, 22.721], [1.086, 1.464, 18.212], [3.884, 6.708, 16.777], [5.432, 9.616, 14.464], [4.414, 6.08, 20.963], [2.663, 8.567, 22.734], [2.613, 9.848, 15.133], [4.414, 3.236, 18.633], [1.006, 6.49, 17.47], [9.372, 8.45, 14.159], [3.793, 9.993, 13.797], [9.691, 9.261, 17.481], [9.57, 4.652, 19.136], [5.66, 4.798, 18.648], [3.531, 6.209, 14.104], [0.345, 9.871, 14.915], [10.096, 6.457, 13.976], [7.29, 7.599, 15.674]]}, "structure_after_r2SCAN": {"cell_angstrom": [10.5, 10.5, 28.0], "elements": "Si O O O O O Si Si Si O O Si O O O O Si O Si O O Si Si O O O Si O O Si O O Si Si O Si O Si O O Si Si Si O O O O O Si O O O O O O O O O Si O O O Si O Si O Si O O O Si O Hf Hf Hf O O O O O O O O O O O O Hf Hf Hf O O Hf Hf Hf O Hf Hf O Hf Hf O O O O O Hf O O O Hf Hf O Hf O O O Hf O Hf O O O O O O O O Hf O O O O O O Hf Hf Hf O Hf O O O O O Ta O O Ta O O O O Y Y O", "tags": "111000101110100101011000000101000111100011001001010100101011011010010101222211222112211111121122212121211122111121112212211112222212212122211122111111111111", "positions_angstrom": [[9.307, 5.666, 10.907], [9.187, 4.736, 9.643], [4.702, 9.979, 10.031], [1.648, 9.165, 5.59], [3.771, 7.743, 5.212], [7.476, 1.032, 5.853], [3.436, 2.707, 12.36], [8.667, 5.42, 8.266], [7.762, 6.237, 15.986], [0.897, 10.53, 12.807], [6.631, 3.905, 10.572], [5.131, 8.196, 5.999], [9.626, 2.911, 14.104], [7.151, 5.95, 8.146], [3.136, 3.356, 7.155], [1.332, 7.809, 14.78], [9.757, 3.975, 6.244], [8.315, 5.268, 12.133], [4.71, 3.02, 7.127], [4.397, 2.639, 11.09], [1.798, 4.311, 9.405], [0.182, 9.459, 6.206], [2.316, 7.725, 5.908], [6.136, 0.165, 7.875], [9.752, 8.157, 5.868], [8.655, 4.036, 7.432], [6.038, 0.501, 6.315], [1.972, 9.618, 10.542], [9.465, 2.635, 5.438], [1.743, 4.587, 11.0], [4.958, 1.707, 6.189], [1.26, 6.576, 5.489], [10.224, 6.617, 6.053], [3.497, 9.081, 10.671], [3.658, 1.4, 13.245], [5.704, 2.644, 10.137], [7.492, 8.226, 12.355], [5.891, 5.716, 7.157], [1.317, 1.88, 8.457], [0.708, 3.971, 6.961], [6.203, 10.368, 9.479], [6.807, 4.61, 12.022], [0.189, 0.71, 8.615], [9.818, 6.382, 7.625], [8.769, 7.073, 10.347], [0.458, 9.828, 7.782], [9.933, 0.17, 5.49], [6.541, 1.279, 10.219], [9.016, 1.282, 6.206], [1.958, 3.193, 11.848], [6.062, 6.858, 5.983], [10.465, 0.636, 10.198], [9.345, 1.273, 7.827], [4.539, 5.926, 8.049], [3.597, 7.66, 9.88], [2.402, 7.455, 7.518], [9.849, 9.007, 11.312], [9.585, 5.311, 5.315], [0.569, 10.099, 11.315], [2.984, 5.515, 11.492], [4.741, 8.423, 7.57], [3.758, 8.923, 12.267], [8.316, 8.53, 11.012], [5.104, 2.772, 8.671], [4.044, 5.533, 12.724], [5.697, 9.625, 5.492], [1.774, 3.389, 8.026], [0.362, 5.458, 11.481], [5.662, 4.224, 6.557], [3.998, 3.934, 13.348], [3.788, 7.325, 8.325], [7.393, 9.322, 9.902], [4.645, 4.903, 22.172], [8.145, 10.155, 22.19], [6.394, 2.238, 21.075], [8.145, 1.123, 20.798], [2.849, 7.663, 19.041], [6.722, 3.492, 13.173], [6.396, 8.861, 22.559], [4.646, 3.65, 20.587], [8.148, 8.905, 20.605], [7.523, 10.212, 17.98], [8.573, 0.387, 15.259], [6.392, 6.05, 22.605], [6.391, 0.804, 22.611], [6.336, 2.644, 18.868], [8.654, 3.167, 16.99], [1.095, 8.599, 18.416], [4.593, 6.735, 18.434], [5.486, 3.753, 15.011], [6.344, 7.677, 18.923], [4.645, 1.122, 20.79], [10.303, 3.697, 15.756], [1.175, 5.177, 18.735], [4.644, 10.157, 22.187], [1.144, 1.124, 20.791], [1.144, 4.904, 22.178], [2.417, 6.468, 15.622], [4.647, 8.902, 20.604], [7.628, 9.277, 14.088], [8.143, 4.903, 22.176], [6.512, 5.335, 15.472], [2.894, 0.807, 22.608], [5.588, 5.673, 12.227], [8.05, 6.098, 17.572], [1.189, 3.732, 17.376], [2.896, 7.493, 21.084], [9.891, 3.611, 22.551], [10.006, 1.648, 18.861], [4.341, 3.477, 16.597], [7.944, 1.908, 13.989], [8.888, 0.848, 17.259], [9.898, 8.863, 22.561], [8.094, 8.339, 18.138], [9.85, 7.74, 19.034], [9.088, 5.597, 15.257], [8.145, 6.378, 20.792], [9.894, 2.241, 21.079], [0.36, 1.59, 16.228], [9.896, 7.494, 21.086], [2.896, 6.052, 22.605], [3.082, 2.334, 18.925], [1.883, 10.32, 17.93], [6.488, 2.188, 15.341], [3.318, 5.03, 18.743], [2.896, 3.611, 22.543], [1.14, 3.651, 20.593], [9.896, 0.806, 22.612], [2.895, 2.24, 21.074], [8.144, 3.651, 20.59], [1.146, 5.039, 14.881], [9.894, 6.051, 22.605], [1.146, 6.376, 20.791], [7.68, 0.378, 12.858], [1.145, 8.902, 20.604], [7.944, 4.278, 18.54], [1.144, 10.158, 22.186], [6.395, 7.494, 21.084], [6.393, 3.609, 22.544], [1.322, 1.687, 18.043], [4.096, 6.906, 16.606], [5.585, 9.7, 14.454], [4.646, 6.376, 20.787], [2.895, 8.864, 22.558], [2.761, 9.93, 15.106], [4.63, 3.514, 18.479], [1.223, 6.694, 17.362], [9.484, 8.554, 14.138], [3.939, 10.075, 13.784], [9.952, 9.521, 17.193], [9.791, 4.832, 19.006], [5.866, 5.053, 18.462], [3.661, 6.397, 13.965], [0.473, 9.976, 14.942], [10.321, 6.629, 13.814], [7.566, 7.865, 15.916]]}, "run_times": ["melt and quench of 2 cells with the learned potential PET-MAD, 64 runs (156 atoms): 2,221 to 5,518 s each on 4 vCPUs (AMD EPYC, Intel Xeon).", "r²SCAN relaxation, 127 runs (156 atoms): 96 to 543 s each on 16 vCPUs (AMD EPYC, Intel Xeon).", "HSE06 single point, 4 runs (156 atoms): 345 to 803 s each on 16 vCPUs (AMD EPYC, Intel Xeon)."]}